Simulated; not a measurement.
{"formula": "Tl3WBr2Cl6", "space_group": "P-1", "property": "relaxed structure and formation energy", "method": {"name": "r²SCAN+U+rVV10 (U = 3 eV on W)", "program": "dft", "known_error": "On oxides and halides with a U in our tests, it missed measured formation enthalpies by 0.03 eV per atom and volumes by 2% on average. Its competing phases and elements may have used any of our builds. Put on one zero, their energies agreed within 0.13 meV per atom in nine of ten, but about one magnetic run in fifty ended in another state."}, "notes": ["The values with spin–orbit coupling rest on a further run, with no atom moved and the spins started along c. All the others leave it out.", "The hull is built from a list of measured and predicted phases of these elements, in the same method. Most of those were relaxed by a learned potential and then loosely by DFT, which in a few left the potential's cell as it was.", "The energies of the metals with a U, and of O₂, F₂ and Cl₂, each have a shift that is fitted to measured formation enthalpies.", "A label such as Tl1 counts that element's sites, in the structure's order.", "The formation energy is relative to hcp Tl, W's fitted energy, solid Br₂ and Cl₂'s fitted energy.", "Our list of phases has no other structure of this formula, so none was compared.", "The formation energy isn't corrected for spin–orbit coupling.", "The magnetic orders were compared without spin–orbit coupling, which is strong on W, and can change which is lowest.", "r²SCAN+U+rVV10 can choose the wrong magnetic order, or give one to a crystal that really has none.", "A U can give moments to a compound with one d electron that really has none, as it does the metal SrVO₃, and VO₂, whose ions really pair.", "With a U, an order of the d orbitals can distort a crystal far more than it really does."], "caution": "Some of these results are doubtful; see the notes after them.", "values": {"formation_energy_eV_per_atom": -0.946, "energy_above_hull_meV_per_atom": 111, "band_gap_eV": 0.45, "gap_is_direct": true, "least_direct_gap_eV": 0.45, "density_g_per_cm3": 5.4, "volume_Å3_per_atom": 29.97, "magnetic_order": "ferromagnetic", "kind_of_order_is_decided_in_this_method": false, "net_moment_μB_per_formula_unit": 1.0, "band_gap_with_spin_orbit_eV": 0.35, "dimensions_of_bonding": 3, "is_polar": false, "nearest_neighbours_Å": {"W–Cl": 2.29, "Tl–Cl": 3.17, "Tl–Br": 3.18}, "neighbours": {"Tl1": "2 Cl at 3.22 Å and 4 Br (2 at 3.33 and 2 at 3.48 Å)", "Tl2": "2 Br at 3.18 Å and 2 Cl at 3.29 Å [TlBr₂Cl₂, flat, with angles of 70, 110 and 180°; 2 more Cl at 3.43 Å]", "Tl3": "6 Cl (2 at 3.17, 2 at 3.25 and 2 at 3.80 Å) and 2 Br at 3.19 Å [2 more Cl at 4.14 Å]", "W": "6 Cl (2 at 2.29, 2 at 2.36 and 2 at 2.38 Å) [WCl₆ octahedron]", "Br": "4 Tl at 3.18 to 3.48 Å", "Cl1": "1 W at 2.38 Å and 3 Tl (1 at 3.25, 1 at 3.43 and 1 at 3.80 Å)", "Cl2": "1 W at 2.36 Å and 2 Tl at 3.17 and 3.22 Å", "Cl3": "1 W at 2.29 Å and 1 Tl at 3.29 Å (W–Cl–Tl 101°)"}, "lowest_mixture_of_other_formulas": [{"formula": "Tl2WCl6", "space_group": "Fm-3m", "share_of_atoms": 0.75, "formation_energy_eV_per_atom": -1.171, "structure_is_from": "the Materials Project"}, {"formula": "Tl2Br3", "space_group": "C2/c", "share_of_atoms": 0.139, "formation_energy_eV_per_atom": -0.826, "structure_is_from": "the Materials Project"}, {"formula": "TlBr3", "space_group": "C2/m", "share_of_atoms": 0.111, "formation_energy_eV_per_atom": -0.577, "structure_is_by_analogy": true}], "energy_above_that_mixture_meV_per_atom": 111}, "structure": {"cell": {"a": 5.484, "b": 8.313, "c": 8.696, "alpha": 68.1, "beta": 81.32, "gamma": 78.93}, "sites": [["Tl", "1a", 0, 0, 0], ["Tl", "1c", 0, 0.5, 0], ["Tl", "1f", 0.5, 0, 0.5], ["W", "1g", 0, 0.5, 0.5], ["Br", "2i", 0.4376, 0.1794, 0.1114], ["Cl", "2i", 0.1284, 0.7115, 0.5815], ["Cl", "2i", 0.2664, 0.2717, 0.6782], ["Cl", "2i", 0.3019, 0.5374, 0.2816]], "relaxed_in": "r²SCAN+U+rVV10 (U = 3 eV on W)", "before_relaxation": {"source": "a calculated one from the Alexandria database", "space_group": "C2/m", "cell": {"a": 16.116, "b": 8.845, "c": 5.793, "beta": 90.99}, "sites": [["Tl", "2a", 0, 0, 0], ["Tl", "4f", 0.25, 0.25, 0.5], ["W", "2d", 0, 0.5, 0.5], ["Br", "4i", 0.1913, 0, 0.1271], ["Cl", "4i", 0.3833, 0, 0.7365], ["Cl", "8j", 0.0639, 0.3118, 0.7284]]}}, "notes_on_the_results": {"notes": ["DFT reaches this structure both by itself and after a learned potential has taken the relaxation's first steps. No distortion of lower symmetry was looked for, except any that an order of spins or orbitals brings, so the crystal may be unstable against one.", "Another state ties with parallel spins, which are shown by convention.", "The crystal's relaxation began in space group C2/m with 12 atoms in the primitive cell, and didn't keep that symmetry.", "Through its 4 Br and 2 Cl, Tl1 shares edges with 4 Tl, and corners with 6 Tl (Tl–Br–Tl 77 to 145°) and 2 W. Through its 2 Br and 2 Cl, Tl2 shares corners with 6 Tl (Tl–Br–Tl 77 to 145°) and 2 W. Through its 2 Br and 6 Cl, Tl3 shares edges with 4 Tl and 2 W, and corners with 4 Tl and 2 W. Through its 6 Cl, W shares edges with 2 Tl, and corners with 6 Tl.", "The magnetic order is undecided, since the lowest states are too close to rank with confidence.", "The gap depends on the order: in r²SCAN+U+rVV10 and on the same k-points, another state, with opposed spins and no net moment, has a gap that is 0.10 eV wider.", "Occupations of the d shells' natural orbitals, out of 1 for each spin, with U = 3 eV on W: W, majority 0.98, 0.46, 0.43, 0.37, 0.34 and minority 0.43, 0.41, 0.27, 0.26, 0.20.", "The electrons with a U may settle in several states, and this is the lowest that a search found in this cell. The orbitals with a U have less symmetry than the starting structure, and the atoms were free to follow.", "The band gap is direct, at the zone-boundary point k = (0.5, 0, 0.5). Both edges of the gap belong to the majority spin. Here k is in the reciprocal axes of the conventional cell.", "Spin–orbit coupling changes the gap by at most a third, and on average narrows the direct gaps by under a third of the least one, so the bands are taken not to be inverted by it.", "The gap in r²SCAN+U+rVV10 may be too narrow, but a U on Mo or W can also open a gap in a crystal that is really a metal."]}, "run_times": {"relaxation_and_ground_state": ["The learned potential PET-MAD, first guess at the structure, which DFT may not use (12 atoms): 15 s on 4 vCPUs (AMD EPYC).", "r²SCAN+U+rVV10 single point, 11 runs (12 atoms): from 17 s (18 k-points, spin-polarised, light settings) to 43 s (24 k-points, spin-polarised) on 4 vCPUs (Intel Xeon), summing to 5.1 min.", "r²SCAN+U+rVV10 single point, 27 runs (spin-polarised): from 5 s (12 atoms, 36 k-points, light settings) to 47 s (12 atoms, 128 k-points) on 16 vCPUs, summing to 8.1 min.", "r²SCAN+U+rVV10 search for the lowest filling of the orbitals, 5 runs (12 atoms, spin-polarised, light settings): from 68 s (8 k-points) to 15 min (9 k-points) on 4 vCPUs (Intel Xeon), summing to 45 min.", "r²SCAN+U+rVV10 relaxation, 9 runs (spin-polarised): from 9 s (12 atoms, 36 k-points, 2 steps) to 79 s (12 atoms, 60 k-points, 11 steps) on 16 vCPUs, summing to 5.8 min.", "r²SCAN+U+rVV10 single point with band energies, 4 runs (12 atoms, spin-polarised): from 14 s (112 k-points, bands at 15 k-points) to 90 s (112 k-points, bands at 212 k-points) on 16 vCPUs (Intel Xeon), summing to 2.2 min.", "r²SCAN+U+rVV10+SOC single point with band energies, 2 runs (12 atoms, 36 k-points): 22 s (with a search for the band edges over many further k-points) and 38 s (bands at 15 k-points) on 16 vCPUs (Intel Xeon).", "Together these used 8.0 vCPU-hours."]}}